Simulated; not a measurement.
{"formula": "FeUI6", "space_group": "C2/m", "property": "band gap", "method": {"name": "HSE06, without phonons or spin–orbit coupling", "program": "dft", "known_error": "We have no test on such magnets, and in our tests on four magnetic dioxides of actinides HSE06 missed the measured gap by 0.3 eV on average."}, "notes": ["Whether the gap is direct is judged in the zone of the magnetic cell, which is twice as large as the crystal's primitive cell and folds its bands.", "Spin–orbit coupling, which is left out, splits a partly filled f shell, and may change this gap markedly.", "The remaining notes are on the crystal's structure and ground state.", "A partly filled 5f shell has several states in r²SCAN, and a calculation can end in one that is up to 0.1 eV per atom above the lowest, with another gap and another ranking of the magnetic orders.", "The ground state's moments on uranium are the spins alone, without the orbital moments that spin–orbit coupling brings. The real moments on uranium, and their order, may be quite different, or they may vanish.", "r²SCAN puts the filled 5f levels of uranium too high and the empty ones too low, so the real gap may be much wider than r²SCAN's, as it was by 1.5 to 2 eV in our tests of three dioxides.", "r²SCAN+U+rVV10 can choose the wrong magnetic order, or give one to a crystal that really has none."], "values": {"band_gap_eV": 2.5, "gap_type": "indirect", "least_direct_gap_eV": 2.55, "band_gap_with_spin_orbit_eV": null, "sizes_of_the_largest_moments_within_atomic_spheres_μB": {"Fe": 3.67, "U": 2.04}}, "structure": {"cell": {"a": 7.294, "b": 12.597, "c": 6.945, "beta": 90.41}, "sites": [["Fe", "2a", 0, 0, 0], ["U", "2c", 0, 0, 0.5], ["I", "4i", 0.3247, 0, 0.7647], ["I", "8j", 0.164, 0.1615, 0.2338]], "relaxed_in": "r²SCAN+U+rVV10 (U = 2.5 eV on Fe)", "starting_structure": "a calculated one from the Alexandria database"}, "ground_state": {"method": "r²SCAN+U+rVV10", "program": "dft", "energy_above_hull_meV_per_atom": 0, "band_gap_eV": 0.94, "band_gap_with_spin_orbit_eV": 0.84, "magnetic_order": "antiferromagnetic"}, "notes_on_the_results": {"notes": ["HSE06 with spin–orbit coupling isn't set up here for magnets. The change that the coupling makes in r²SCAN+U+rVV10 would leave a gap of 2.40 eV, but what it does to this partly filled shell there needn't hold in HSE06.", "The remaining notes are on the crystal's structure and ground state.", "The crystal's structure is within 0.1 Å of space group P-31m."]}, "run_times": {"this_property": ["HSE06 single point with band energies, 2 runs (16 atoms, 12 k-points, bands at 7 k-points, spin-polarised): 15 to 57 min each on 32 vCPUs.", "PBEsol+U single point, 2 runs (16 atoms, 4 k-points, spin-polarised): 34 s to 4.2 min each on 4 vCPUs.", "PBEsol+U search for the lowest filling of the orbitals (16 atoms, 4 k-points, spin-polarised, light settings): 4.3 min on 4 vCPUs (AMD EPYC).", "Together these used 39 vCPU-hours."]}}